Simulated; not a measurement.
{"formula": "K2Co2(SO4)3", "space_group": "P2_12_12_1", "property": "refractive index and optical absorption", "method": {"name": "r²SCAN+U by independent particles, moved to HSE06's gap, without excitons, local fields, phonons or spin–orbit coupling", "program": "dft", "known_error": "We have no test on magnets, and in our tests on 54 other crystals with direct gaps over 1.2 eV, it missed the refractive index measured below the gap by 3% on average."}, "notes": ["In a magnet one shift for all transitions is crude, and those within an ion's own shell, which colour many such crystals, are missing.", "The onsets share the error of HSE06's gap. In our tests on 44 magnetic insulators of 3d metals, HSE06 missed the measured gap, mostly an edge of absorption, by 0.7 eV on average, and was usually too wide.", "Coordinates of k are in the reciprocal axes of the conventional cell.", "The remaining notes are on the crystal's structure and ground state.", "In our tests on oxides, the gap in r²SCAN with a U missed measured ones by 0.5 eV on average, and was about as often too wide as too narrow.", "r²SCAN+U can choose the wrong magnetic order, or give one to a crystal that really has none.", "With a U, an order of the d orbitals can distort a crystal far more than it really does."], "caution": "Some of these results are doubtful; see the notes after them.", "structure": {"cell": {"a": 9.935, "b": 9.946, "c": 9.95}, "sites": [["K", "4a", 0.0503, 0.0513, 0.0496], ["K", "4a", 0.185, 0.3164, 0.6843], ["Co", "4a", 0.0931, 0.9092, 0.4066], ["Co", "4a", 0.1641, 0.6635, 0.8348], ["S", "4a", 0.0187, 0.221, 0.3777], ["S", "4a", 0.1232, 0.9785, 0.7185], ["S", "4a", 0.2181, 0.3752, 0.0187], ["O", "4a", 0.0011, 0.5809, 0.1703], ["O", "4a", 0.0036, 0.5523, 0.7546], ["O", "4a", 0.0369, 0.8144, 0.2232], ["O", "4a", 0.0573, 0.7445, 0.996], ["O", "4a", 0.0772, 0.3279, 0.0023], ["O", "4a", 0.0979, 0.8345, 0.7392], ["O", "4a", 0.1615, 0.2471, 0.4051], ["O", "4a", 0.1695, 0.0028, 0.5785], ["O", "4a", 0.1903, 0.7275, 0.4633], ["O", "4a", 0.225, 0.0318, 0.8122], ["O", "4a", 0.2407, 0.4999, 0.9407], ["O", "4a", 0.2464, 0.4047, 0.1604]], "relaxed_in": "r²SCAN+U (U = 2.3 eV on Co)", "starting_structure": "a calculated one from the Materials Project"}, "values": {"refractive_index_at_long_wavelengths": 1.63, "electronic_permittivity": 2.65, "refractive_index_at_589_nm": 1.64, "birefringence_at_long_wavelengths": 0.001, "birefringence_at_589_nm": 0.001, "abbe_number": 66, "onset_of_direct_absorption_at_1_per_μm_eV": 5.28, "onset_above_band_gap_eV": 0.57, "onset_of_direct_absorption_at_10_per_μm_eV": 6.88, "direct_absorption_at_589_nm_per_μm": 0, "efficiency_of_an_ideal_solar_cell_0.5_μm_thick_by_direct_absorption_percent": 0.0}, "ground_state": {"method": "r²SCAN+U", "program": "dft", "energy_above_hull_meV_per_atom": 0, "magnetic_order": "antiferromagnetic", "kind_of_order_is_decided_in_this_method": false}, "notes_on_the_results": {"notes": ["Every transition is moved up by 1.16 eV, which makes the least direct gap 4.71 eV, as in HSE06. That is also its band gap.", "The transition across r²SCAN+U's least direct gap, at the zone-boundary point k = (0, 0, 0.5), is forbidden or nearly so: its Kane energy 2|p|²/m is under 0.01 eV. No transition at that point up to 3.0 eV higher has a mean Kane energy of 1 eV.", "Direct absorption that is under 1 per μm, but can still matter in a thick piece, begins at the least direct gap of 4.71 eV.", "Some polarisation reaches 1 per μm at 4.99 eV, but from 5.03 to 5.25 eV none does, and only at 5.29 eV do they all. By axis, it is first reached at 5.28 eV along a, 4.99 eV along b and 5.26 eV along c. In between, the strongest absorption falls back to 0.12 per μm, at 5.16 eV.", "Up to 12 eV, the mean ε₂, smoothed by 0.1 eV, has peaks of 0.40 at 5.9 eV, 0.62 at 7.0 eV and 3.0 at 11.2 eV.", "A weaker band lies below the main absorption, and the onset at 1 per μm may be either's.", "The remaining notes are on the crystal's structure and ground state.", "The crystal's relaxation began in space group P2_13 with 76 atoms in the primitive cell, and didn't keep that symmetry.", "The magnetic order is undecided, since the lowest states are too close to rank with confidence."]}, "run_times": {"this_property": ["HSE06 single point with band energies (76 atoms, 4 k-points, bands at 4 k-points, spin-polarised): 4.1 min on 32 vCPUs (Intel Xeon).", "r²SCAN+U single point with independent-particle optics (76 atoms, 54 k-points, 539 bands, k·p interpolation between the k-points, spin-polarised): 21 min on 16 vCPUs (Intel Xeon).", "r²SCAN+U single point with independent-particle optics (76 atoms, 54 k-points, 1 k-point for the optics, 166 empty bands, spin-polarised): 27 min on 16 vCPUs (Intel Xeon).", "Together these used 15 vCPU-hours."]}}